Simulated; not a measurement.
{"material": "amorphous Sb₃₉Te₆₁", "family": "selector and phase-change alloys", "design": {"base": "Sb", "second": "Te", "second_percent": 61, "third": null, "third_percent": 0, "fourth": null, "fourth_percent": 0}, "nominal_atomic_percent": {"Sb": 39.0, "Te": 61.0}, "method": "One cell of this glass, which learned potentials quenched from the melt and DFT then relaxed. One cell's values scatter about the glass's. The melts were cooled under a load, which was chosen to bring six trial glasses near their measured densities. So fast a quench leaves more disorder than a real glass has, and the composition may really crystallise or unmix. The cells were relaxed in r²SCAN+rVV10 at one k-point, without spin, first by VASP and then more tightly by our DFT code, which moved this cell's atoms by up to 0.08 Å. The density, the neighbours, the spectrum and HSE06's levels are our DFT code's, of the cells as it left them. The moduli, the formation energy and any dielectric constant are VASP's, of the cells as VASP had left them. A cell counts as relaxed if no force is over 0.15 eV/Å. A learned potential proposes how the ions follow a strain or a field, and directions in which it slides are pinned. That can leave one cell's modulus a fifth too high. The moduli are Voigt's averages, an upper bound. Neighbours are counted within 0.4 Å of the sum of their covalent radii but not across four-membered rings, and their means are over the atoms. The mean bond length averages each kind of bond's median. The formation energy is from the elements' crystals and molecules, whose runs had their own cutoff and k-meshes, with no correction. The electrons' responses are plain r²SCAN's. The spectrum is our DFT code's, of independent electrons on a 2×2×2 mesh, with the empty bands raised by HSE06's shift. Tauc's line is fitted where α is 100,000 to 400,000 per cm. The index is at 1550 nm, from that spectrum alone. The index leaves out the defects' absorption, below the Tauc gap or under 0.25 eV in r²SCAN. From that cut up to the foot of the range of Tauc's fit, or to 0.2 eV above the cut if that is higher, ε₂ is capped by a curve of Tauc's form, (1 − cut/E)², which is scaled to meet the spectrum there, so that ε₂ falls to zero with no step. That shape is a choice. The cut, and the share of ε₂ that the cap keeps, are the whole glass's. A nearly gapless cell's index can be a fifth from the others'. In plain r²SCAN this cell's gap is 0.28 eV at Γ, but 0.03 eV on the spectrum's mesh, so a gap at Γ overstates its band gap.", "check_against_measurements": {"summary": "Against measurements on chalcogenide films and glasses, this method's mean error, and its root-mean-square error in a change, were: density 3% low and 4% (32 cases, and 1 with no value); Young's modulus 14% low and 20% (32 cases); index 7% high and 11% (18 cases); dielectric constant κ 4% high and 24% (8 cases, and 2 with no value); Tauc gap 22% low and 29% (27 cases). Over amorphous materials of all sorts, they were 1% high and 2% for 50 bond lengths, and 1% high and 13% for 53 coordination numbers. Between like materials the Tauc gap did no better than predicting no change. There were too few cases to judge dielectric constant κ. No formation energy or thermal conductivity was compared. The check didn't have the cap on the spectrum, or our DFT code's relaxation, spectra and levels, so the errors with those are untested.", "properties": {"density": {"bar": "met", "least_change_taken_as_resolved": "10%"}, "Young's modulus": {"bar": "missed, with an error in a change of 20%, against a bar of 13% and 44% for predicting no change", "least_change_taken_as_resolved": "22%"}, "refractive index": {"bar": "missed, with an error in a change of 11%, against a bar of 3.5% and 22% for predicting no change", "least_change_taken_as_resolved": "13%"}, "mean bond length": {"bar": "missed, with an error in a change of 2.7% among films, against a bar of 2% and 22% for predicting no change", "least_change_taken_as_resolved": "4%"}, "mean coordination number": {"bar": "missed, with an error in a change of 13% (15% among films), against a bar of 10% and 69% for predicting no change", "least_change_taken_as_resolved": "17%"}}, "failed": {"Tauc gap, between like materials": "an error in a change of 29%, against a bar of 9% and 24% for predicting no change"}}, "atoms_in_the_cell": {"Sb": 38, "Te": 60}, "density_g_per_cm3": 5.801, "youngs_modulus_gpa": null, "mean_coordination": 2.735, "mean_bond_length_angstrom": 2.899, "formation_energy_ev_per_atom": 0.006, "refractive_index": 5.055, "tauc_gap_ev": 0.599, "bulk_modulus_gpa": null, "shear_modulus_gpa": null, "hse06_gap_between_levels_at_gamma_ev": 0.404, "failures": ["It gave no response to a field. As VASP had left it, its gap in r²SCAN is under 0.25 eV, which is too narrow for a finite field."], "structure_from_the_learned_potential": {"cubic_cell_side_angstrom": 14.957, "positions_angstrom": {"Sb": [[11.119, 12.003, 14.694], [10.756, 9.195, 8.339], [1.893, 4.396, 11.725], [0.884, 7.107, 4.636], [2.698, 9.519, 6.868], [1.797, 14.727, 1.494], [12.357, 4.303, 1.745], [2.156, 1.012, 9.473], [13.441, 6.684, 13.791], [4.363, 6.403, 2.287], [0.564, 12.267, 8.543], [13.895, 11.78, 1.354], [14.237, 6.577, 7.684], [0.181, 13.412, 5.009], [9.14, 10.429, 13.143], [3.157, 10.586, 14.726], [12.893, 1.118, 2.543], [3.346, 2.797, 2.695], [10.961, 3.133, 12.637], [6.376, 12.812, 5.595], [7.181, 9.262, 3.478], [7.783, 12.752, 1.633], [10.204, 11.264, 4.911], [5.056, 7.01, 12.978], [5.424, 14.473, 11.745], [11.659, 4.653, 4.724], [6.086, 1.816, 8.429], [6.199, 4.017, 5.169], [9.309, 14.551, 10.969], [10.443, 2.748, 8.277], [7.989, 5.513, 10.618], [12.77, 6.333, 10.211], [0.966, 13.19, 12.491], [8.485, 5.676, 14.888], [7.916, 7.02, 6.672], [13.198, 0.185, 10.163], [0.566, 7.443, 0.846], [5.47, 10.583, 10.729]], "Te": [[3.906, 0.544, 6.995], [13.401, 8.598, 2.607], [5.435, 7.612, 5.011], [1.422, 3.827, 8.992], [3.964, 5.943, 10.586], [6.073, 8.254, 1.002], [6.778, 14.108, 9.16], [10.137, 6.21, 12.63], [6.785, 11.619, 14.027], [4.387, 0.133, 3.374], [10.08, 6.089, 8.677], [3.333, 3.171, 5.979], [5.127, 9.17, 8.302], [3.242, 9.459, 12.109], [2.622, 2.076, 0.028], [12.126, 7.821, 6.23], [3.437, 13.391, 14.283], [0.481, 1.4, 3.754], [0.526, 1.016, 11.993], [2.871, 12.335, 6.423], [7.678, 1.754, 5.985], [9.929, 10.277, 1.601], [2.975, 5.825, 14.661], [11.986, 11.738, 7.259], [0.517, 5.083, 2.645], [2.786, 12.934, 10.186], [9.313, 11.704, 10.599], [7.922, 10.588, 6.552], [14.025, 10.762, 5.571], [6.04, 3.702, 2.232], [9.763, 3.288, 0.897], [13.633, 3.975, 6.702], [12.536, 13.463, 3.638], [7.396, 8.545, 11.235], [0.411, 6.853, 11.646], [7.555, 0.499, 13.297], [10.006, 14.356, 0.698], [6.485, 4.411, 13.383], [10.728, 14.837, 8.325], [11.616, 0.19, 12.692], [1.371, 11.848, 2.901], [2.887, 6.116, 6.336], [11.463, 6.993, 1.441], [0.94, 9.364, 9.005], [2.579, 8.685, 2.975], [8.882, 13.725, 4.511], [6.262, 0.244, 1.23], [6.251, 5.23, 8.053], [12.385, 9.13, 10.598], [12.561, 3.215, 10.2], [0.354, 10.226, 14.156], [11.149, 1.904, 4.678], [14.816, 0.226, 7.631], [8.775, 5.531, 4.43], [13.595, 3.872, 13.929], [8.565, 2.651, 10.43], [13.528, 12.34, 10.769], [14.266, 14.287, 0.011], [5.367, 11.424, 3.291], [4.44, 2.083, 11.169]]}}, "structure_relaxed_by_dft": {"cubic_cell_side_angstrom": 15.206, "positions_angstrom": {"Sb": [[11.072, 12.976, 14.774], [11.079, 9.645, 8.484], [1.784, 4.521, 11.914], [1.008, 7.38, 4.724], [2.908, 9.657, 6.908], [1.757, 14.813, 1.496], [12.596, 4.684, 1.843], [2.182, 0.948, 9.643], [13.881, 6.88, 14.096], [4.54, 6.428, 2.473], [0.553, 12.333, 8.544], [14.089, 11.829, 0.874], [14.411, 6.676, 7.66], [14.728, 13.244, 4.709], [9.51, 10.871, 13.424], [3.306, 10.613, 14.821], [13.175, 1.479, 2.542], [3.195, 2.742, 2.935], [11.175, 3.347, 13.038], [6.569, 12.791, 5.639], [7.479, 9.271, 3.475], [7.542, 13.085, 1.557], [10.426, 12.16, 4.476], [5.167, 7.003, 13.249], [5.387, 14.134, 11.819], [11.725, 4.744, 4.822], [6.162, 1.834, 8.836], [6.246, 3.998, 5.443], [9.478, 14.667, 11.103], [10.68, 2.787, 8.738], [8.311, 5.586, 10.701], [12.994, 6.424, 10.236], [1.112, 13.441, 12.64], [8.888, 6.155, 15.06], [8.112, 7.22, 6.875], [13.55, 0.068, 10.404], [0.916, 7.441, 0.757], [5.729, 10.577, 10.961]], "Te": [[4.139, 0.459, 7.319], [13.923, 8.944, 2.499], [5.755, 7.736, 5.182], [1.261, 3.817, 9.248], [4.124, 5.721, 10.919], [6.246, 8.178, 1.074], [6.951, 14.343, 9.328], [10.659, 6.172, 12.738], [6.92, 11.641, 14.207], [4.186, 0.102, 3.546], [10.346, 6.054, 8.757], [3.535, 3.13, 6.306], [5.442, 9.708, 8.258], [3.355, 9.584, 12.163], [2.513, 2.026, 0.227], [12.196, 7.948, 6.4], [3.702, 13.437, 14.706], [0.415, 1.274, 3.839], [0.561, 1.035, 12.155], [2.459, 12.362, 6.173], [7.804, 1.883, 6.43], [9.859, 11.02, 1.885], [3.173, 5.616, 15.147], [12.602, 11.969, 7.597], [0.488, 5.381, 2.731], [2.882, 13.151, 10.189], [9.544, 11.808, 10.746], [8.45, 10.803, 6.243], [13.478, 10.671, 5.271], [6.013, 3.533, 2.534], [9.912, 3.812, 1.067], [13.509, 4.047, 6.916], [12.5, 13.887, 2.983], [7.457, 8.472, 11.75], [0.404, 7.002, 11.788], [7.155, 0.639, 13.555], [9.325, 15.055, 0.347], [6.845, 4.69, 13.838], [10.886, 15.048, 8.657], [11.802, 15.141, 12.9], [0.992, 11.732, 2.815], [2.914, 6.075, 6.297], [11.772, 7.399, 1.672], [1.016, 9.464, 8.943], [2.857, 8.766, 3.058], [8.528, 14.341, 4.197], [5.824, 0.352, 1.195], [6.448, 5.493, 8.361], [12.662, 9.176, 10.701], [12.799, 3.161, 10.684], [0.494, 10.442, 14.148], [11.307, 1.952, 4.617], [0.058, 0.209, 7.913], [8.92, 5.64, 4.666], [13.892, 4.07, 14.341], [8.778, 2.665, 10.844], [14.084, 12.472, 11.097], [14.613, 14.462, 15.018], [5.554, 11.38, 3.351], [4.765, 1.651, 11.86]]}}, "structure_as_vasp_had_left_it": {"cubic_cell_side_angstrom": 15.213, "positions_angstrom": {"Sb": [[11.071, 12.974, 14.779], [11.088, 9.67, 8.525], [1.797, 4.508, 11.929], [0.998, 7.4, 4.715], [2.896, 9.658, 6.886], [1.757, 14.821, 1.507], [12.62, 4.683, 1.846], [2.19, 0.942, 9.65], [13.874, 6.888, 14.098], [4.553, 6.438, 2.486], [0.55, 12.333, 8.551], [14.092, 11.838, 0.859], [14.426, 6.69, 7.639], [14.677, 13.259, 4.698], [9.511, 10.864, 13.416], [3.338, 10.619, 14.823], [13.178, 1.498, 2.526], [3.191, 2.748, 2.955], [11.19, 3.337, 13.049], [6.583, 12.769, 5.685], [7.493, 9.275, 3.489], [7.53, 13.099, 1.572], [10.434, 12.178, 4.468], [5.174, 7.024, 13.255], [5.388, 14.126, 11.846], [11.723, 4.752, 4.818], [6.176, 1.837, 8.863], [6.257, 3.999, 5.463], [9.483, 14.68, 11.11], [10.696, 2.803, 8.735], [8.307, 5.584, 10.725], [13.014, 6.424, 10.23], [1.121, 13.444, 12.65], [8.901, 6.147, 15.072], [8.108, 7.216, 6.902], [13.557, 0.072, 10.418], [0.933, 7.444, 0.738], [5.723, 10.586, 10.943]], "Te": [[4.157, 0.459, 7.324], [13.93, 8.967, 2.501], [5.749, 7.73, 5.184], [1.298, 3.813, 9.245], [4.126, 5.731, 10.924], [6.266, 8.18, 1.075], [6.96, 14.342, 9.344], [10.666, 6.177, 12.734], [6.921, 11.648, 14.199], [4.179, 0.101, 3.556], [10.341, 6.061, 8.764], [3.536, 3.118, 6.31], [5.442, 9.72, 8.232], [3.355, 9.577, 12.159], [2.511, 2.034, 0.233], [12.178, 7.952, 6.413], [3.711, 13.453, 14.711], [0.407, 1.252, 3.841], [0.574, 1.041, 12.167], [2.435, 12.375, 6.174], [7.827, 1.886, 6.454], [9.851, 11.022, 1.88], [3.175, 5.62, 15.148], [12.632, 11.978, 7.61], [0.483, 5.386, 2.722], [2.899, 13.147, 10.2], [9.551, 11.811, 10.733], [8.491, 10.778, 6.248], [13.408, 10.668, 5.243], [6.007, 3.536, 2.537], [9.928, 3.789, 1.052], [13.513, 4.046, 6.909], [12.476, 13.903, 2.948], [7.457, 8.474, 11.737], [0.403, 6.988, 11.782], [7.149, 0.655, 13.572], [9.326, 15.059, 0.361], [6.847, 4.693, 13.837], [10.905, 15.061, 8.664], [11.809, 15.164, 12.919], [0.977, 11.747, 2.825], [2.897, 6.076, 6.288], [11.788, 7.404, 1.655], [1.011, 9.45, 8.935], [2.852, 8.781, 3.036], [8.496, 14.353, 4.199], [5.817, 0.366, 1.196], [6.432, 5.476, 8.372], [12.691, 9.179, 10.731], [12.826, 3.17, 10.688], [0.514, 10.449, 14.151], [11.303, 1.952, 4.603], [0.061, 0.196, 7.917], [8.912, 5.647, 4.671], [13.907, 4.071, 14.348], [8.795, 2.659, 10.853], [14.086, 12.475, 11.115], [14.623, 14.478, 15.019], [5.55, 11.379, 3.389], [4.772, 1.652, 11.876]]}}, "notes_on_the_results": {"why_null": "Values of youngs_modulus_gpa, bulk_modulus_gpa and shear_modulus_gpa that aren't known to be sound are left out."}, "run_times": ["melt and quench on a learned NEP in LAMMPS, and an anneal on PET-MAD-S 1.6, 6 runs (98 to 102 atoms): 1,410 to 1,587 s each on 4 vCPUs (AMD EPYC).", "r²SCAN+rVV10 relaxation in our DFT code, 6 runs (98 to 102 atoms): 72 to 286 s each on 8 vCPUs (AMD EPYC, Intel Xeon).", "r²SCAN optical spectrum and HSE06 levels in our DFT code, 6 runs (98 to 102 atoms): 127 to 173 s each on 16 vCPUs (AMD EPYC)."]}